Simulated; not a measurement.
{"formula": "Hf3Ru4In", "space_group": "R-3m", "property": "relaxed structure and formation energy", "method": {"name": "r²SCAN", "program": "dft", "known_error": "On alloys and other crystals with few anions or none in our tests, it missed measured formation enthalpies by 0.05 eV per atom and volumes by 1.5% on average. Its competing phases and elements may have used any of our builds. Put on one zero, their energies agreed within 0.13 meV per atom in nine of ten, but about one magnetic run in fifty ended in another state."}, "notes": ["A learned potential took the relaxation's first steps, and DFT finished it. No distortion of lower symmetry was looked for, except any that an order of spins or orbitals brings, so the crystal may be unstable against one.", "The values with spin–orbit coupling rest on a further run, with no atom moved. All the others leave it out.", "The hull is built from a list of measured and predicted phases of these elements, in the same method. Most of those were relaxed by a learned potential and then loosely by DFT, which in a few left the potential's cell as it was.", "In our tests the cohesive energies of 22 transition metals missed by 0.4 eV per atom on average, and a compound carries its elements' errors in proportion.", "The states at the Fermi level are averaged over about 0.1 eV.", "A label such as Hf1 counts that element's sites, in the structure's order.", "The formation energy is relative to hcp Hf, hcp Ru and tetragonal In.", "Our list of phases has no other structure of this formula, so none was compared."], "values": {"formation_energy_eV_per_atom": -0.714, "energy_above_hull_meV_per_atom": 0, "cohesive_energy_eV_per_atom": 6.55, "band_gap_eV": 0.0, "states_at_fermi_level_per_eV_per_atom": 0.46, "unenhanced_sommerfeld_coefficient_mJ_per_K2_per_mol_of_atoms": 1.09, "density_g_per_cm3": 13.14, "volume_Å3_per_atom": 16.66, "magnetic_order": "none", "formation_energy_with_spin_orbit_eV_per_atom": -0.721, "band_gap_with_spin_orbit_eV": 0.0, "states_at_fermi_level_with_spin_orbit_per_eV_per_atom": 0.47, "dimensions_of_bonding": 3, "is_polar": false, "nearest_neighbours_Å": {"Hf–Ru": 2.7, "Ru–In": 2.81}, "neighbours": {"Hf1": "8 Ru (2 at 2.70 and 6 at 2.78 Å) and 6 Hf at 3.26 Å", "Hf2": "8 Ru at 2.74 to 2.83 Å, 3 In at 3.18 Å and 3 Hf at 3.26 Å", "Ru1": "5 Hf (1 at 2.70, 3 at 2.74 and 1 at 2.77 Å), 3 In at 2.82 Å and 3 Ru at 3.20 Å", "Ru2": "7 Hf (3 at 2.78, 1 at 2.81 and 3 at 2.83 Å), 1 In at 2.81 Å and 6 Ru (3 at 3.18 and 3 at 3.20 Å)", "In": "8 Ru (2 at 2.81 and 6 at 2.82 Å) and 6 Hf at 3.18 Å"}, "lowest_mixture_of_other_formulas": [{"formula": "Hf5Ru6In", "space_group": "Immm", "share_of_atoms": 0.9, "formation_energy_eV_per_atom": -0.776, "structure_is_by_analogy": true}, {"formula": "RuIn3", "space_group": "P4_2/mnm", "share_of_atoms": 0.067, "formation_energy_eV_per_atom": -0.243, "structure_is_from": "the Materials Project"}, {"formula": "Ru", "share_of_atoms": 0.033}], "energy_above_that_mixture_meV_per_atom": 0}, "structure": {"cell": {"a": 4.562, "c": 22.186}, "sites": [["Hf", "3a", 0, 0, 0], ["Hf", "6c", 0, 0, 0.2466], ["Ru", "6c", 0, 0, 0.1216], ["Ru", "6c", 0, 0, 0.3733], ["In", "3b", 0, 0, 0.5]], "relaxed_in": "r²SCAN", "before_relaxation": {"source": "a calculated one from the Alexandria database", "space_group": "R-3m", "cell": {"a": 4.581, "c": 22.331}, "sites": [["Hf", "3a", 0, 0, 0], ["Hf", "6c", 0, 0, 0.2469], ["Ru", "6c", 0, 0, 0.1215], ["Ru", "6c", 0, 0, 0.3731], ["In", "3b", 0, 0, 0.5]]}}, "notes_on_the_results": {"notes": ["The relaxed crystal is itself among the listed phases, one from Alexandria.", "No lower state came from starting with parallel spins."]}, "run_times": {"relaxation_and_ground_state": ["The learned potential PET-MAD, first guess at the structure, which DFT may not use (8 atoms): 16 s on 4 vCPUs (Intel Xeon).", "r²SCAN single point, 5 runs (8 atoms): from 10 s (64 k-points, spin-polarised) to 22 s (256 k-points, spin-polarised, light settings) on 4 vCPUs, summing to 78 s.", "r²SCAN relaxation (8 atoms, 256 k-points, 6 steps): 20 s on 4 vCPUs (AMD EPYC).", "r²SCAN relaxation (8 atoms, 864 k-points, 4 steps): 9 s on 16 vCPUs (AMD EPYC).", "r²SCAN single point with band energies (8 atoms, 392 k-points, bands at 180 k-points): 10 s on 16 vCPUs (AMD EPYC).", "r²SCAN single point with density of states (8 atoms, 196 k-points, 1,568-point k-mesh for the density of states): 24 s on 4 vCPUs (Intel Xeon).", "r²SCAN+SOC single point with density of states (8 atoms, 196 k-points, 1,568-point k-mesh for the density of states): 24 s on 16 vCPUs (AMD EPYC).", "Together these used 21 vCPU-minutes."]}}